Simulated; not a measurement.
{"formula": "ScInO3", "space_group": "R-3", "property": "point defect", "of": {"defect": "interstitial H"}, "method": {"name": "r²SCAN supercell at one k-point, searched from several starting structures in PBEsol, corrected for its size, and set against HSE06's band edges", "program": "VASP 6.6.1, with our DFT code for the band edges and the permittivity, and pydefect 0.10.1 for the correction", "known_error": "Hydrogen's levels were 0.07 eV from measured ones on average in eight semiconductors, though in wide gaps it came out deep where a shallow state is also seen; formation energies were 0.5 eV off for Schottky and Frenkel pairs, nearly all in halides, and a like calculation of neutral oxygen vacancies was 0.8 eV off."}, "notes": ["Charges from +1 to −1 were calculated, in a supercell of 60 atoms whose images lie 9.6 Å apart. There, at one mean-value k-point, away from Γ, VASP relaxed ten defect structures with PBEsol, and then, with r²SCAN, the best at each charge that the defect held. A relaxation stops, often at its first step in the second functional, once it is predicted to gain under 4 meV more in the first or 8 meV in the second, and that gain is counted. One that runs out of steps may have up to 50 meV left. The size correction (after Kumagai and Oba) uses a static permittivity of 14.4 to 16.0 by axis.", "Only its likeliest places were calculated, so a lower one may have been missed. Only the nearest neighbours are listed, so longer bonds may be left out. HSE06 often makes so wide a gap too narrow, by a few tenths of an eV or, in the widest, by over 2 eV, so levels may lie further from one edge or both than is given, and one just inside the true gap may be missed. The edges' error also passes into the formation energies of charged states, and of those with a shallow or localised carrier.", "The remaining notes are on the crystal's structure and ground state.", "The gap in r²SCAN is typically 20 to 30% too narrow, by our tests."], "caution": "Some of these results are doubtful; see the notes after them.", "structure": {"cell": {"a": 5.418, "c": 14.408}, "sites": [["Sc", "6c", 0, 0, 0.1455], ["In", "6c", 0, 0, 0.3579], ["O", "18f", 0.0082, 0.3029, 0.7519]], "relaxed_in": "r²SCAN", "starting_structure": "a calculated one from the Open Quantum Materials Database"}, "values": {"host_band_gap_eV": 4.88, "stable_charges": [1, -1], "transition_levels": [{"charges": "+1/-1", "above_valence_band_eV": 4.04, "below_conduction_band_eV": 0.84}], "formation_energy_with_fermi_level_at_valence_band_top_eV": {"+1": -1.87, "-1": 6.21}, "formation_energy_with_fermi_level_in_mid_gap_eV": 0.57, "growth_for_these_energies": {"favours_the_defect": "most", "chemical_potentials_from_elements_at_0_K_eV": {"H": -0.71}, "in_equilibrium_with": ["H₂ gas at 1000 K and 1 bar"]}}, "ground_state": {"method": "r²SCAN", "program": "our DFT code", "energy_above_hull_meV_per_atom": 37, "magnetic_order": "none"}, "notes_on_the_results": {"notes": ["Aligned by the mean electrostatic potential, HSE06's valence-band top lies 0.70 eV below r²SCAN's, and its conduction-band bottom 0.27 eV above r²SCAN's, whose gap is 3.91 eV with the supercell's settings. Unless it is said below, a deep level stays put while those edges move, so its depth changes by that edge's shift.", "The level (+1/−1) takes more than one electron at once (negative U), and there the charge 0 lies 0.61 eV higher with its electron self-trapped (and its self-interaction taken out).", "At a charge of +1, it has 1 O at 1.00 Å. At a charge of −1, it has 2 In at 1.88 Å.", "These further numbers aren't settled. The distortion that traps the electron costs 1.10 eV, so that its light would peak at 3.55 eV.", "With the Fermi level at the valence-band top, the formation energy is 2.78 eV at a charge of 0. By these runs that charge is never stable.", "H₂ is taken as no richer than at 1000 K and 1 bar, and all else is at 0 K. Steam and hydrogen's other gaseous compounds are counted only as solids at 0 K, so in a crystal that hydrogen reduces easily the true formation energy is higher. With the Fermi level less than 1.87 eV above the valence-band top its energy is below zero, so it would form until it had pushed the Fermi level back."]}, "run_times": {"this_property": ["Our DFT code, r²SCAN single point (10 atoms, 98 k-points): 6 s on 4 vCPUs (Intel Xeon 6975P-C).", "Our DFT code, HSE06 single point with band energies (10 atoms, 50 k-points, bands at 2 k-points): 25 s on 16 vCPUs (AMD EPYC).", "Our DFT code, r²SCAN single point with band energies (10 atoms, 196 k-points, bands at 4 k-points): 4 s on 4 vCPUs (AMD EPYC 9R45).", "Our DFT code, r²SCAN DFPT Γ-point phonons, permittivity and Born charges with their ground state (10 atoms, 98 k-points, further k-points of its own for the field's response): 34 s on 4 vCPUs (Intel Xeon Platinum 8488C).", "pydefect, finite-size charge corrections, 14 runs: 2 to 4 s each on 4 vCPUs (AMD EPYC), summing to 32 s.", "Its runs, timed or not, include those on the perfect crystal, and any on an element, but not those behind its hull of competing phases."]}}